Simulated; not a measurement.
{"formula": "P", "space_group": "P-3m1", "property": "Bader charges", "method": {"name": "r²SCAN+rVV10, with Bader's analysis of the density", "program": "our DFT code", "known_error": "In our tests on over 100 crystals, our DFT code's and VASP's mean charges of an element differed by 0.01 e in the median, and by about 0.3 e at most, in perchlorates, where our DFT code's match a calculation with all the electrons."}, "notes": ["A Bader charge is not an oxidation state: in a salt it's usually smaller, and in an alloy it also counts how the atoms share the space.", "Our own script averages the atoms' charges, and gives any maximum of the density on a bond between two like atoms of a non-metal or metalloid to those atoms."], "caution": "The crystal's structure or ground state is in some doubt; see the notes after the results.", "structure": {"cell": {"a": 3.27, "c": 4.658}, "sites": [["P", "2d", "1/3", "2/3", 0.1317]], "relaxed_in": "r²SCAN+rVV10", "starting_structure": "a calculated one from the Alexandria database"}, "values": {"mean_charges_e": {"P": 0.0}, "mean_basin_volumes_Å3": {"P": 21.6}}, "ground_state": {"method": "r²SCAN+rVV10", "program": "our DFT code", "energy_above_hull_meV_per_atom": 53, "magnetic_order": "none"}, "notes_on_the_results": {"notes": ["The remaining notes are on the crystal's structure and ground state.", "The crystal's relaxation began in space group C2/m with 2 atoms in the primitive cell, and ended within 0.03 Å of the higher symmetry of space group P-3m1.", "The crystal lies 53 meV per atom above another structure of this formula, in space group P2/c.", "In r²SCAN+rVV10, a gap as narrow as this crystal's is often half the real one, or less."]}, "run_times": {"this_property": ["Our DFT code, r²SCAN+rVV10 single point with Bader charges (2 atoms, 972 k-points): 6 s on 4 vCPUs (AMD EPYC)."]}}